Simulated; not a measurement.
{"material": "amorphous Si₆₉B₃₁ oxide", "family": "silicate glasses and oxynitrides", "design": {"base": "Si", "second": "B", "second_percent": 31, "third": null, "third_percent": 0, "fourth": null, "fourth_percent": 0, "nitrogen": 0}, "nominal_atomic_percent": {"B": 10.9, "O": 64.85, "Si": 24.25}, "method": "One cell of this glass, which learned potentials quenched from the melt and DFT then relaxed. One cell's values scatter about the glass's. Springs kept the hot anions from pairing. So fast a quench leaves more disorder than a real glass has, and the composition may really crystallise or unmix. VASP then calculated the cells in r²SCAN+rVV10 at one k-point, without spin. A cell counts as relaxed if no force is over 0.15 eV/Å. A learned potential proposes how the ions follow a strain or a field, and directions in which it slides are pinned. That can leave one cell's modulus a fifth too high. The moduli are Voigt's averages, an upper bound. Neighbours are counted within 1.32 times the cation's usual distance to its three nearest anions, and their means are over the cations. The mean bond length averages each kind of bond's median. The formation energy is from the elements' crystals and molecules, whose runs had their own cutoff and k-meshes, with no correction. The electrons' responses are plain r²SCAN's. The spectrum is of independent electrons on a finer mesh, with the empty bands raised by HSE06's shift. Tauc's line is fitted where α is 30,000 to 200,000 per cm, and no gap is given where it ends well below the cells' lowest transitions. The index is at 633 nm, from ε∞ in a finite field, with that spectrum's dispersion.", "check_against_measurements": {"summary": "Against measurements on dense films and bulk glasses of oxides and oxynitrides, this method's mean error, and its root-mean-square error in a change, were: density 1% low and 5% (45 cases); Young's modulus 18% low and 21% (29 cases); index 1% high and 3% (34 cases); dielectric constant κ 3% low and 37% (76 cases); Tauc gap 13% low and 23% (31 cases, and 1 with no value). Over amorphous materials of all sorts, they were 1% high and 2% for 50 bond lengths, and 1% high and 13% for 53 coordination numbers. No formation energy or thermal conductivity was compared.", "properties": {"density": {"bar": "met", "least_change_taken_as_resolved": "12%"}, "Young's modulus": {"bar": "missed, with an error in a change of 21% (23% among films), against a bar of 11% and 64% for predicting no change", "least_change_taken_as_resolved": "26%"}, "refractive index": {"bar": "missed, with an error in a change of 4.1% among films, against a bar of 3.5% and 19% for predicting no change", "least_change_taken_as_resolved": "7%"}, "dielectric constant κ": {"bar": "missed, with an error in a change of 37% (45% among films), against a bar of 15% and 90% for predicting no change", "least_change_taken_as_resolved": "57%"}, "Tauc gap": {"bar": "missed, with an error in a change of 23%, against a bar of 9% and 39% for predicting no change", "least_change_taken_as_resolved": "26%"}, "mean bond length": {"bar": "missed, with an error in a change of 2.7% among films, against a bar of 2% and 22% for predicting no change", "least_change_taken_as_resolved": "4%"}, "mean coordination number": {"bar": "missed, with an error in a change of 13% (15% among films), against a bar of 10% and 69% for predicting no change", "least_change_taken_as_resolved": "17%"}}}, "atoms_in_the_cell": {"B": 10, "O": 63, "Si": 24}, "density_g_per_cm3": 2.113, "youngs_modulus_gpa": 58.178, "mean_coordination": 3.706, "mean_bond_length_angstrom": 1.561, "formation_energy_ev_per_atom": -2.862, "bulk_modulus_gpa": 30.516, "shear_modulus_gpa": 24.605, "failures": [], "structure_from_the_learned_potential": {"cubic_cell_side_angstrom": 11.228, "positions_angstrom": {"B": [[7.389, 4.188, 11.027], [0.95, 6.716, 4.064], [3.713, 10.735, 0.992], [8.168, 5.563, 9.05], [9.08, 7.728, 9.65], [10.803, 8.352, 5.159], [9.131, 0.025, 6.047], [8.686, 2.681, 8.528], [1.174, 1.587, 8.866], [10.771, 3.212, 9.408]], "O": [[3.685, 7.314, 0.431], [3.005, 2.643, 6.017], [6.636, 5.595, 5.483], [5.653, 10.648, 4.41], [4.437, 10.906, 2.124], [2.351, 1.293, 9.48], [1.879, 2.819, 0.336], [7.844, 6.723, 2.248], [9.728, 1.133, 5.491], [8.948, 6.39, 9.764], [2.188, 9.896, 8.746], [8.039, 10.612, 5.507], [7.937, 11.047, 2.974], [6.383, 3.313, 0.061], [5.572, 2.138, 8.903], [1.129, 1.026, 5.033], [5.492, 6.505, 3.395], [11.223, 4.232, 10.171], [8.231, 4.609, 0.773], [9.614, 8.284, 10.768], [5.674, 6.983, 7.568], [7.487, 4.578, 9.714], [5.587, 2.157, 6.173], [2.579, 0.242, 0.732], [4.088, 1.42, 4.068], [11.084, 3.053, 3.99], [0.213, 10.12, 10.475], [7.017, 4.393, 3.155], [5.667, 4.352, 7.55], [9.627, 10.72, 7.222], [1.002, 5.407, 3.725], [3.083, 0.081, 6.712], [0.083, 1.96, 9.6], [10.953, 7.191, 4.464], [8.868, 10.721, 10.32], [7.142, 8.658, 3.826], [7.768, 2.656, 7.526], [9.882, 10.072, 1.44], [9.825, 3.43, 8.432], [8.51, 2.015, 9.714], [4.74, 4.02, 4.446], [2.646, 8.776, 6.321], [1.07, 1.616, 7.517], [3.527, 6.924, 9.085], [1.407, 7.81, 10.258], [2.061, 7.532, 4.063], [4.532, 9.265, 7.996], [3.006, 10.1, 4.087], [9.779, 8.405, 6.047], [11.208, 8.767, 8.203], [5.889, 8.334, 1.509], [6.607, 0.755, 10.904], [0.492, 9.379, 4.994], [4.154, 9.825, 0.08], [8.888, 1.245, 1.016], [9.591, 4.947, 3.057], [2.133, 5.385, 10.97], [7.946, 5.733, 7.724], [10.512, 0.705, 3.082], [5.656, 8.062, 10.068], [8.717, 8.446, 8.523], [4.268, 1.927, 11.152], [0.32, 4.341, 1.545]], "Si": [[5.918, 5.097, 4.123], [6.146, 2.804, 7.551], [2.094, 1.329, 6.305], [4.388, 2.593, 5.155], [5.71, 2.056, 10.512], [4.848, 7.809, 8.663], [4.263, 11.079, 3.711], [2.086, 8.987, 4.817], [7.198, 10.242, 4.174], [0.965, 9.128, 9.435], [8.218, 0.876, 10.803], [9.787, 9.119, 7.505], [11.106, 4.406, 3.095], [4.894, 8.387, 0.251], [9.299, 0.173, 2.177], [2.713, 1.567, 11.038], [10.919, 1.499, 4.433], [8.191, 5.142, 2.303], [6.468, 5.673, 7.073], [1.094, 4.211, 0.152], [2.673, 6.825, 10.485], [9.969, 9.814, 11.083], [3.127, 9.848, 7.438], [6.57, 7.571, 2.765]]}}, "structure_relaxed_by_dft": {"cubic_cell_side_angstrom": 11.205, "positions_angstrom": {"B": [[7.376, 4.162, 10.997], [0.953, 6.704, 4.066], [3.698, 10.707, 0.989], [8.176, 5.532, 9.02], [9.074, 7.699, 9.64], [10.777, 8.34, 5.168], [9.106, 0.047, 6.058], [8.653, 2.671, 8.505], [1.148, 1.567, 8.853], [10.735, 3.204, 9.383]], "O": [[3.706, 7.291, 0.428], [2.984, 2.653, 6.008], [6.627, 5.579, 5.456], [5.631, 10.643, 4.414], [4.429, 10.884, 2.116], [2.323, 1.274, 9.468], [1.871, 2.812, 0.337], [7.827, 6.709, 2.24], [9.719, 1.146, 5.499], [8.958, 6.356, 9.742], [2.205, 9.876, 8.736], [8.014, 10.62, 5.51], [7.911, 11.025, 2.97], [6.364, 3.292, 0.051], [5.541, 2.117, 8.876], [1.134, 1.012, 5.015], [5.473, 6.505, 3.378], [11.204, 4.221, 10.14], [8.218, 4.587, 0.767], [9.612, 8.26, 10.755], [5.691, 6.973, 7.545], [7.482, 4.55, 9.682], [5.559, 2.15, 6.145], [2.549, 0.227, 0.745], [4.062, 1.434, 4.042], [11.076, 3.048, 3.98], [0.232, 10.107, 10.47], [6.99, 4.381, 3.132], [5.662, 4.342, 7.531], [9.585, 10.718, 7.241], [1.007, 5.402, 3.703], [3.091, 0.096, 6.702], [0.051, 1.941, 9.58], [10.935, 7.167, 4.493], [8.866, 10.694, 10.294], [7.126, 8.648, 3.834], [7.74, 2.62, 7.498], [9.86, 10.05, 1.447], [9.786, 3.431, 8.411], [8.48, 2.015, 9.698], [4.712, 4.025, 4.427], [2.646, 8.765, 6.315], [1.054, 1.604, 7.501], [3.541, 6.925, 9.06], [1.419, 7.796, 10.242], [2.062, 7.526, 4.059], [4.555, 9.261, 7.968], [2.992, 10.093, 4.082], [9.744, 8.415, 6.047], [11.182, 8.766, 8.197], [5.895, 8.342, 1.506], [6.59, 0.727, 10.874], [0.487, 9.371, 4.998], [4.144, 9.805, 0.069], [8.865, 1.244, 1.01], [9.567, 4.929, 3.057], [2.144, 5.367, 10.93], [7.954, 5.7, 7.691], [10.481, 0.702, 3.086], [5.675, 8.056, 10.043], [8.69, 8.425, 8.522], [4.249, 1.892, 11.128], [0.306, 4.341, 1.531]], "Si": [[5.895, 5.093, 4.098], [6.12, 2.786, 7.528], [2.084, 1.328, 6.294], [4.36, 2.6, 5.134], [5.69, 2.028, 10.488], [4.868, 7.804, 8.637], [4.249, 11.068, 3.699], [2.08, 8.979, 4.814], [7.175, 10.235, 4.181], [0.976, 9.116, 9.421], [8.2, 0.864, 10.774], [9.754, 9.115, 7.51], [11.087, 4.4, 3.085], [4.904, 8.379, 0.245], [9.272, 0.174, 2.176], [2.691, 1.547, 11.026], [10.901, 1.498, 4.429], [8.175, 5.127, 2.292], [6.472, 5.658, 7.046], [1.093, 4.206, 0.147], [2.686, 6.81, 10.46], [9.965, 9.792, 11.069], [3.142, 9.839, 7.426], [6.563, 7.569, 2.763]]}}, "run_times": ["melt and quench on the learned potential PET-MAD-S 1.6, 4 runs (97 to 102 atoms): 2,838 to 7,088 s each on 4 vCPUs (AMD EPYC, Intel Xeon).", "r²SCAN+rVV10 relaxation in VASP, 6 runs (97 to 102 atoms): 223 to 1,832 s each on 16 vCPUs (AMD EPYC, Intel Xeon).", "r²SCAN response to a field in VASP, 4 runs (97 to 102 atoms): 559 to 1,445 s each on 16 vCPUs (AMD EPYC, Intel Xeon).", "r²SCAN response to a field in VASP (again, by damped steps, as the Born charges had missed their sum rule), 3 runs (97 to 102 atoms): 922 to 1,291 s each on 16 vCPUs (AMD EPYC, Intel Xeon).", "r²SCAN+rVV10 force constants in VASP, 4 runs (97 to 102 atoms): 431 to 1,774 s each on 16 vCPUs (AMD EPYC, Intel Xeon).", "r²SCAN+rVV10 elastic constants in VASP, 6 runs (97 to 102 atoms): 643 to 1,110 s each on 16 vCPUs (AMD EPYC, Intel Xeon).", "HSE06 levels in VASP, 4 runs (97 to 102 atoms): 81 to 156 s each on 16 vCPUs (AMD EPYC).", "r²SCAN optical spectrum in VASP, 4 runs (97 to 102 atoms): 395 to 621 s each on 16 vCPUs (AMD EPYC, Intel Xeon).", "melt and quench on the learned potential PET-MAD-S 1.6 (with VASP's single points, to correct its pressure), 2 runs (97 to 102 atoms): 2,573 to 3,877 s each on 4 vCPUs (Intel Xeon)."]}